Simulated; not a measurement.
{"formula": "NaPb2CeS4", "space_group": "P2/m", "property": "Bader charges", "method": {"name": "r²SCAN+rVV10, with Bader's analysis of the density", "program": "our DFT code", "known_error": "In our tests on over 100 crystals, our DFT code's and VASP's mean charges of an element differed by 0.01 e in the median, and by about 0.3 e at most, in perchlorates, where our DFT code's match a calculation with all the electrons."}, "notes": ["A Bader charge is not an oxidation state: in a salt it's usually smaller, and in an alloy it also counts how the atoms share the space.", "Our own script averages the atoms' charges, and gives any maximum of the density on a bond between two like atoms of a non-metal or metalloid to those atoms.", "The values leave out spin–orbit coupling.", "The remaining notes are on the crystal's structure and ground state.", "r²SCAN leaves the 4f electron of trivalent Ce at the Fermi level, which can make an insulator a metal. A partly filled 4f shell has several states in r²SCAN, and a calculation can end in one that is up to 0.1 eV per atom above the lowest.", "The ground state's band edges weren't searched for again with spin–orbit coupling, so its gap with that may be too wide. The ground state's two gaps alone don't show whether spin–orbit coupling has inverted the bands.", "With spin–orbit coupling a gap in r²SCAN+rVV10 is usually too narrow, unless the bands are inverted, so it needn't be nearer the real one than the gap without.", "r²SCAN+rVV10 can choose the wrong magnetic order, or give one to a crystal that really has none."], "caution": "Some of these results are doubtful; see the notes after them.", "structure": {"cell": {"a": 7.063, "b": 4.166, "c": 7.253, "beta": 108.73}, "sites": [["Na", "1a", 0, 0, 0], ["Pb", "1f", 0, 0.5, 0.5], ["Pb", "1g", 0.5, 0, 0.5], ["Ce", "1e", 0.5, 0.5, 0], ["S", "2m", 0.2571, 0, 0.764], ["S", "2n", 0.2545, 0.5, 0.2406]], "relaxed_in": "r²SCAN+rVV10", "starting_structure": "a calculated one from the Alexandria database"}, "values": {"mean_charges_e": null}, "ground_state": {"method": "r²SCAN+rVV10", "program": "our DFT code", "energy_above_hull_meV_per_atom": 29, "magnetic_order": "antiferromagnetic", "kind_of_order_is_decided_in_this_method": false}, "notes_on_the_results": {"notes": ["A run for this analysis departs from the ground state's: a moment differs by 2.00 μB. So one of the two isn't converged, or they are in different states. For that reason its figures, which follow, don't count as the crystal's values.", "Bader charges, in e, as each element's mean: Na +0.86, Pb +1.06, Ce +1.86 and S −1.21.", "The atoms' regions have mean volumes, in Å³, of: Na 9.3, Pb 24.3, Ce 20.6 and S 30.9.", "The remaining notes are on the crystal's structure and ground state.", "The magnetic order is undecided, since the states that were compared may fill their orbitals differently.", "Beside the open 4f shell of trivalent Ce, the gap in r²SCAN+rVV10 usually opens at the 4f levels, and one of this size was typically a third of HSE06's in our tests."]}, "run_times": {"this_property": ["Our DFT code, r²SCAN+rVV10 single point with Bader charges (32 atoms, 48 k-points, spin-polarised): 10 min on 16 vCPUs (Intel Xeon)."]}}